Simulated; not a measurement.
{"formula": "BaTiO3", "space_group": "P4mm", "property": "a dopant's or impurity's charge states, levels and formation energy", "of": {"defect": "B on Ba's site"}, "series": ["Guests on Ba's site in BaTiO3 (P4mm)", "B on Ba's site in different crystals"], "results": {"r²SCAN": {"method": {"name": "r²SCAN supercell at one k-point, searched from several starting structures in PBEsol, corrected for its size, and set against HSE06's band edges, with the energies of the states that are stable or nearly so from a larger supercell of 130 atoms", "program": "VASP 6.6.1 for the supercells and the alignment of the band edges, and our DFT code for the host's permittivities, gap in HSE06 and competing phases, with our own scripts for the search, the relaxations and the size correction", "known_error": "As it's run here, 16 levels of single donors were 0.12 eV from measured ones on average, or 39% of their mean depth. It gave no value for 4 more, which may be the harder ones. The tests of the method as it's run here weren't blind: the calculation, and our rules for which values count, were refined after results on those cases had been seen, though nothing was fitted to them. With earlier builds and no larger supercell, a blind test missed our pass mark on 20 donors, whose depths were 0.15 eV from measured ones on average (75% of the mean depth). Formation energies were checked only for 8 interstitial 3d metals in Si, and were 0.43 eV (16%) from measured ones on average, and mostly too low.", "formation_energies": "They are VASP's, all lowered by 0.07 eV, which is our DFT code's difference from it on single points at a charge of +1, each with its own elements. That is because VASP's PAW files here are lighter."}, "values": {"host_band_gap_in_HSE06_eV": 3.31, "stable_charges": [1, 0], "transition_levels": [{"charges": "+1/0", "rests_on": "a hydrogen-like model with r²SCAN's band mass", "above_valence_band_eV": 3.31, "below_conduction_band_eV": 0.0, "kind": "shallow donor"}], "formation_energy_with_fermi_level_at_valence_band_top_eV": {"+1": -1.04, "0": 2.26}, "formation_energy_with_fermi_level_in_mid_gap_eV": 0.61, "growth_for_these_energies": {"favours_the_defect": "most", "chemical_potentials_from_elements_at_0_K_eV": {"B": -0.65, "Ba": -2.8}, "in_equilibrium_with": ["solid TiB₂ from the Materials Project", "solid BaTi(BO₃)₂ from the Materials Project", "solid Ba₄Ti₁₂O₂₇ from the Materials Project"]}}, "bader_charges": {"method": "Bader's partition of r²SCAN's density in our DFT code, on VASP's structures and spins, in units of e. They are usually much smaller than formal charges.", "by_the_cell's_charge": {"+1": {"guest": 2.39, "atom_that_it_replaces": 1.57, "nearest_neighbours": [{"element": "O", "count": 3, "mean_charge": -1.52, "in_the_perfect_crystal": -1.3}]}}}, "second_code": {"method": "Our DFT code repeated the stable states in r²SCAN as single points on VASP's structures and spins, with its own PAW files and its own energies of the elements. It then searched each for a lower electronic state, with the spin free and the atoms held. The structures, the band edges, any change in a larger supercell and any hydrogen-like estimate are taken from the first calculation, so those aren't checked.", "formation_energy_from_the_elements_in_mid_gap": {"VASP_eV": 2.84, "dft_eV": 2.77, "difference_as_percent": -2.4}, "search_by_charge": {"+1": "It found no state more than 0.05 eV lower."}}}, "HSE06": {"method": {"name": "HSE06 supercell at one k-point, with the atoms relaxed from where r²SCAN left them after a search in PBEsol, and corrected for its size, with r²SCAN's changes of energy in a larger supercell of 130 atoms", "program": "Our DFT code, after the semilocal runs in VASP 6.6.1, with our own scripts for the search, the relaxations and the size correction", "known_error": "As it's run here, 19 levels of single donors were 0.10 eV from measured ones on average, or 32% of their mean depth. It gave no value for 1 more, which may be the harder ones. The tests of the method as it's run here weren't blind: the calculation, and our rules for which values count, were refined after results on those cases had been seen, though nothing was fitted to them. With an earlier build of VASP, no larger supercell and the atoms held, a blind test missed our pass mark on 20 donors, whose depths were 0.13 eV from measured ones on average (59% of the mean depth)."}, "values": {"host_band_gap_eV": 3.35, "stable_charges": [1, 0], "transition_levels": [{"charges": "+1/0", "rests_on": "a hydrogen-like model with r²SCAN's band mass", "above_valence_band_eV": 3.35, "below_conduction_band_eV": 0.0, "kind": "shallow donor"}]}}, "DD-RSH-CAM": {"method": {"name": "DD-RSH-CAM supercell at one k-point, with the atoms relaxed from where r²SCAN left them after a search in PBEsol, and corrected for its size, with r²SCAN's changes of energy in a larger supercell of 130 atoms", "program": "Our DFT code, after the semilocal runs in VASP 6.6.1, with our own scripts for the search, the relaxations and the size correction", "known_error": "As it's run here, 20 levels of single donors were 0.15 eV from measured ones on average, or 50% of their mean depth, and mostly too deep. The tests of the method as it's run here weren't blind: the calculation, and our rules for which values count, were refined after results on those cases had been seen, though nothing was fitted to them. With an earlier build of VASP, no larger supercell and the atoms held, a blind test missed our pass mark on 17 donors, whose depths were 0.19 eV from measured ones on average (79% of the mean depth)."}, "values": {"host_band_gap_eV": 4.31, "stable_charges": [1, 0], "transition_levels": [{"charges": "+1/0", "above_valence_band_eV": 3.68, "below_conduction_band_eV": 0.63}], "capture_of_a_carrier": {"charge_before": 0, "captures": "hole", "zero_phonon_line_eV": 3.68, "relaxation_energy_eV": 1.18, "mean_phonon_energy_meV": 83, "huang_rhys_factor": 14.1, "classical_barrier_to_nonradiative_capture_eV": 1.33, "emission_peak_if_radiative_eV": 2.51, "emission_width_at_300_K_eV": 0.77}}}}, "agreement": "The functionals r²SCAN, HSE06 and DD-RSH-CAM agree that this defect can turn positive (a donor level), and that it is stable at a charge of +1 and 0. A level counts here however deep it is, and needn't dope the crystal. The one level that can be compared is (+1/0): r²SCAN, HSE06 and DD-RSH-CAM put it 100%, 100% and 85% of the way up their gaps, and differ by 15% of the gap. In r²SCAN and HSE06 it is taken as shallow, with a hydrogen-like model's depth. These results aren't independent: the hybrids start from r²SCAN's structures and spins, or from each other's, and try no other charge, and r²SCAN takes HSE06's band edges.", "formation_energy_from_the_elements_in_mid_gap": {"about": "The guest comes from its element at 0 K, and any atom that it replaces returns to its own, so no compound limits their chemical potentials. The Fermi level is in the middle of HSE06's gap, and each method has its own lowest charge there. The elements have r²SCAN's structures and magnetic orders in each method, but for weak moments and moves worth under 0.05 eV, and any change that r²SCAN found in a larger supercell is added in each. Unless it's noted otherwise, the r²SCAN and rev-vdW-DF2 values are VASP's, shifted by our DFT code's difference from it on single points in r²SCAN. The HSE06 value comes from the same code and supercells as its levels, with no dispersion forces. The rev-vdW-DF2 value comes from single points in VASP on r²SCAN's structures and spins, at each charge within 0.5 eV of the lowest in r²SCAN. HSE06's and rev-vdW-DF2's formation energies haven't been checked against measurements.", "r²SCAN": {"program": "VASP, shifted towards our DFT code", "charge": 1, "energy_eV": 2.77}, "HSE06": {"program": "our DFT code", "charge": 1, "energy_eV": 2.12, "by_charge_with_fermi_level_at_valence_band_top_eV": {"+1": 0.45}}, "rev-vdW-DF2": {"program": "VASP, shifted towards our DFT code", "charge": 1, "energy_eV": 2.95}, "agreement": {"on_the_sign": "they agree", "spread_eV": 0.83, "spread_as_percent_of_the_mean_size": 32}}, "explaining_quantities": {"about": "These are for the first supercell, and the charges that came out stable, except those whose energy is only an estimate. Each functional relaxes from the last one's structure, and stops once it's predicted to gain under 8 meV more (16 in r²SCAN, after its first step), so distances may be a few hundredths of an Å off its own minimum, or still the last one's. One k-point can split bonds that should be equal, by as much as 6% for a soft centre in a narrow gap, and so a splitting of that size doesn't show a real distortion. A guest's move off its site may be false too. Orbitals are Kohn–Sham ones at the supercell's one k-point, which misses the band edges, and count from that functional's own valence-band top with no correction for the cell's charge, so they aren't transition levels. The nearest atoms needn't all be bonded.", "host_band_edges_on_r²SCAN's_structure_with_the_mean_potentials_aligned": {"r²SCAN": {"valence_band_top_eV": 0.0, "conduction_band_bottom_eV": 2.18}, "HSE06": {"valence_band_top_eV": -0.72, "conduction_band_bottom_eV": 2.58}}, "r²SCAN": {"moments_and_shares": "within VASP's atomic spheres", "nearest_atoms_of_the_replaced_atom_Å": {"O": [2.8, 2.8, 2.81, 2.81, 2.81, 2.81, 2.81, 2.81, 2.91, 2.91, 2.92, 2.92]}, "by_charge": {"+1": {"nearest_atoms_Å": {"O": [1.39, 1.4, 1.4, 2.85, 3.03, 3.06, 3.31, 3.31], "Ti": [2.64, 2.64, 3.25], "Ba": [2.79]}, "guest_off_its_site_Å": 1.7, "largest_move_of_a_host_atom_Å": 0.75, "the_cell's_moment_μB": 0, "highest_filled_orbital": {"eV": -0.42, "percent_on_the_guest": 0}, "lowest_empty_orbital": {"eV": 2.55, "percent_on_the_guest": 0}}}}, "HSE06": {"moments_and_shares": "Hirshfeld's and Voronoi's, in our DFT code", "nearest_atoms_of_the_replaced_atom_Å": {"O": [2.78, 2.79, 2.79, 2.79, 2.81, 2.81, 2.82, 2.82, 2.93, 2.93, 2.93, 2.94]}, "by_charge": {"+1": {"nearest_atoms_Å": {"O": [1.38, 1.39, 1.4, 2.89, 3.06, 3.09, 3.28, 3.28], "Ti": [2.64, 2.64, 3.25], "Ba": [2.78]}, "guest_off_its_site_Å": 1.72, "largest_move_of_a_host_atom_Å": 0.75, "the_cell's_moment_μB": 0, "highest_filled_orbital": {"eV": -0.47, "percent_on_the_guest": 0}, "lowest_empty_orbital": {"eV": 3.83, "percent_on_the_guest": 0}}}}, "DD-RSH-CAM": {"moments_and_shares": "Hirshfeld's and Voronoi's, in our DFT code", "nearest_atoms_of_the_replaced_atom_Å": {"O": [2.78, 2.79, 2.79, 2.79, 2.81, 2.81, 2.82, 2.82, 2.93, 2.93, 2.93, 2.94]}, "by_charge": {"+1": {"nearest_atoms_Å": {"O": [1.37, 1.38, 1.39, 2.9, 3.06, 3.1, 3.26, 3.27], "Ti": [2.63, 2.63, 3.25], "Ba": [2.77]}, "guest_off_its_site_Å": 1.73, "largest_move_of_a_host_atom_Å": 0.76, "the_cell's_moment_μB": 0, "highest_filled_orbital": {"eV": -0.44, "percent_on_the_guest": 0}, "lowest_empty_orbital": {"eV": 4.83, "percent_on_the_guest": 0}}, "0": {"nearest_atoms_Å": {"O": [1.37, 1.38, 1.39, 2.88, 3.08, 3.1, 3.24, 3.26], "Ti": [2.62, 2.64, 3.27], "Ba": [2.78]}, "guest_off_its_site_Å": 1.72, "largest_move_of_a_host_atom_Å": 0.78, "the_cell's_moment_μB": 1, "moment_on_the_guest_μB": 0.0, "highest_filled_orbital": {"eV": 1.82, "percent_on_the_guest": 0}, "lowest_empty_orbital": {"eV": 5.02, "percent_on_the_guest": 0}}}}}, "structure": {"host": {"relaxed_in": "r²SCAN", "relaxed_by": "our DFT code", "cell": {"a": 3.972, "c": 4.113}, "sites": [["Ba", "1a", 0, 0, 0], ["Ti", "1b", 0.5, 0.5, 0.4818], ["O", "1b", 0.5, 0.5, 0.0394], ["O", "2c", 0.5, 0, 0.5223]], "starting_structure": "a measured one from the Crystallography Open Database"}, "defect_in_r²SCAN": {"supercell_vectors_Å": [[-3.972, -7.944, -4.113], [3.972, -7.944, 4.113], [-7.944, 3.972, 4.113]], "the_16_nearest_atoms_from_the_guest_by_charge_Å": {"+1": [["O", -1.27, 0.54, -0.14], ["O", 1.29, 0.53, -0.13], ["O", 0.01, -1.39, -0.16], ["Ti", 2.08, -1.55, -0.47], ["Ti", -2.07, -1.56, -0.48], ["Ba", 0.02, 0.6, -2.73], ["O", 0.0, 2.82, -0.39], ["O", -2.02, -1.48, 1.7], ["O", 2.03, -1.48, 1.74], ["Ti", 1.85, 2.64, -0.44], ["O", -1.93, -1.37, -2.31], ["O", 1.95, -1.38, -2.29], ["Ti", -1.94, 2.65, -0.48], ["O", 2.0, 2.58, 1.72], ["O", -2.0, 2.59, 1.73], ["Ba", -0.01, -3.46, 1.63]]}}}, "notes": {"on all the methods": ["By its imaginary polar vibration the perfect crystal would distort at 0 K, and these numbers are for the undistorted form.", "Charges from +1 to −1 were calculated, in a supercell of 60 atoms whose images lie 9.8 Å apart. There, at one mean-value k-point, away from Γ, VASP relaxed 28 defect structures with PBEsol, and then, with r²SCAN, the best at each charge that the defect held. A relaxation stops, often at its first step in the second functional, once it is predicted to gain under 4 meV more in the first or 8 meV in the second (16 after its first step), and that gain is counted. One that runs out of steps may have up to 50 meV left. The size correction (after Kumagai and Oba) uses a static permittivity taken as 21 to over 200 by axis. In our DFT code's perturbation theory with r²SCAN a polar vibration is imaginary, at 130i cm⁻¹, so the crystal has no static permittivity of its own, and that vibration is taken as real and very soft. Of the structures in PBEsol, 12 began from random distortions, at a charge of +1. Where PBEsol left other forms near the best there, the lowest few were relaxed in r²SCAN too. That stage found no clearly lower state that is counted.", "Only the nearest neighbours are listed, so longer bonds may be left out.", "Every value leaves out spin–orbit coupling, which in r²SCAN hardly changes the host's gap.", "The host was relaxed with its symmetry kept. On a coarser k-mesh that both codes took, VASP's gap with the supercell's PAW files differs from our DFT code's in HSE06 by −0.095 eV (−2.9%), and in DD-RSH-CAM by −0.104 eV (−2.4%). The conduction-band bottom is set by our DFT code's gap, so depths below it from VASP's cells would change by as much against VASP's own.", "DD-RSH-CAM's share of exact exchange comes from the electronic permittivity in r²SCAN, and wasn't made self-consistent. Fitted to the screening in the random-phase approximation on r²SCAN's bands, its inverse range is 1.45 Å⁻¹.", "The search can still miss a lower structure. In 91 settled defects of a random sample, twelve further random starting structures at each charge that they held lowered the least energy at some Fermi level by over 0.1 eV in 11, in r²SCAN's first supercell. The median of those falls was 0.4 eV (17% of the gap), and the largest 1.9 eV. Counting unstable charges too, 27 of 424 states fell by over 0.1 eV. This record's values include no such further random structures.", "To scale any error here, 0.1 eV is 3% of this crystal's gap in HSE06. The tests and other runs of ours that the methods' notes cite mostly used earlier builds of the programs."], "on r²SCAN": ["Aligned by the mean electrostatic potential, HSE06's valence-band top lies 0.73 eV below r²SCAN's, and its conduction-band bottom 0.40 eV above r²SCAN's, whose gap is 2.18 eV with the supercell's settings. Unless it is said below, a deep level stays put while those edges move, so its depth changes by that edge's shift.", "With r²SCAN, VASP also relaxed the states that are stable or nearly so in a larger supercell, of 130 atoms whose images lie 12.6 Å apart, and corrected them likewise. That changed their energies by −0.08 eV at +1. The results include those changes, while the structures are the first cell's. Any other charge takes the change of the nearest one that was repeated. Counting from the valence-band top, the first cell alone gave (+1/0) shallow, under 0.01 eV from the conduction-band bottom by a hydrogen-like model.", "The level (+1/0) is shallow: no deeper state of its electron was found by a search that began in PBEsol, and a hydrogen-like model with a calculated band mass of 0.67 free-electron masses binds it by under 0.01 eV.", "At a charge of +1, it has 4 O at 1.39 to 2.85 Å, where Ba had 12 O at 2.79 to 2.93 Å (of which 8 O are now 3.03 to 4.54 Å away), and lies 1.7 Å off the site, and 2 O atoms have moved 0.7 to 0.8 Å towards the defect's site.", "With the Fermi level at the valence-band top, the formation energy is 8.28 eV at a charge of −1. By these runs that charge is never stable, and in a larger cell the defect may not keep it.", "O₂ is taken as no richer than at 1000 K and 1 bar, and all else is at 0 K. With the Fermi level less than 1.04 eV above the valence-band top its energy is below zero, so it would form until it had pushed the Fermi level back.", "In such a compound of Ti, HSE06's gap may be too wide as well as too narrow, and the levels' depths err with it. The edges' error also passes into the formation energies of charged states, and of those with a shallow or localised carrier.", "The chemical potentials rest on energies at 0 K in r²SCAN, by our DFT code, of the elements, the host and any competing phases, each relaxed within its symmetry and searched for lower magnetic states in small cells. Those phases were picked from lists of known and predicted crystals by earlier calculations and learned potentials' estimates, so one may have been missed. Unmeasured cells that seem to be only the host with a little of the guest weren't counted."], "on HSE06": ["Our DFT code then relaxed the perfect cell and three of the defect's structures in HSE06, on the same lattice. The perfect cell's atoms moved by up to 0.03 Å, which gained 0.16 eV, and the defect's structures were given the same moves beforehand. The valence-band top and the gap of 3.35 eV are HSE06's by our DFT code for the crystal's own cell, whose atoms were relaxed likewise, but on a k-mesh and with its symmetry kept. That widened the gap by 0.04 eV.", "At each structure's end our DFT code searched for a lower electronic state, with the net spin free. The atoms were held in that search, so it can miss a state that is lower only once they have moved. For the states that count it found none more than 0.03 eV lower.", "With r²SCAN, VASP also relaxed the states that are stable or nearly so in a larger supercell, of 130 atoms whose images lie 12.6 Å apart, and corrected them likewise. That changed their energies by −0.08 eV at +1. HSE06 wasn't run in that cell, and its energies at those charges are given the same changes. Any other charge takes the change of the nearest one that was repeated.", "As the Fermi level rises through the gap, the defect's charge goes from +1 to 0. (+1/0) is shallow: no deeper state of its electron was found, and a hydrogen-like model with a calculated band mass of 0.67 free-electron masses binds it by under 0.01 eV. No negative state was found to be stable in the gap.", "Counting from the valence-band top, the study from r²SCAN's energies, in HSE06's gap of 3.31 eV on r²SCAN's structure, has (+1/0) shallow, under 0.01 eV from the conduction-band bottom by a hydrogen-like model.", "At a charge of +1, it has 4 O at 1.38 to 2.89 Å, where Ba had 12 O at 2.78 to 2.94 Å (of which 8 O are now 3.06 to 4.58 Å away), and lies 1.7 Å off the site, and 2 O atoms have moved 0.7 to 0.8 Å towards the defect's site.", "The defect's own relaxation in HSE06 gained 0.07 eV at +1, 0.27 eV at 0 and 0.06 eV at −1.", "A shallow level's depth isn't the hybrid's own, since the model takes the mass and permittivity that the study in r²SCAN used. In such a compound of Ti, HSE06's gap may be too wide as well as too narrow, and the levels' depths err with it."], "on DD-RSH-CAM": ["Our DFT code then relaxed the perfect cell and three of the defect's structures in DD-RSH-CAM, on the same lattice. The perfect cell's atoms moved by up to 0.04 Å, which gained 0.24 eV, and the defect's structures were given the same moves beforehand. The valence-band top and the gap of 4.31 eV are DD-RSH-CAM's by our DFT code for the crystal's own cell, whose atoms were relaxed likewise, but on a k-mesh and with its symmetry kept. That widened the gap by 0.05 eV. DD-RSH-CAM's share of exact exchange falls from 100% at short range to 18% at long range, which is the inverse of the crystal's electronic permittivity, and is half way between at 0.3 Å. Where a band edge is made of d levels whose shell isn't full, DD-RSH-CAM's gap can be far too wide: by 1 to 3 eV in the monoxides from MnO to NiO (Liu et al., 2020, J. Phys.: Condens. Matter 32, 015502). In our tests it is 0.7 eV too wide in TiO₂, whose shell is empty, and in LiCoO₂, whose cobalt has no moment, it is 6.5 eV where HSE06 gives 4.2.", "At each structure's end our DFT code searched for a lower electronic state, with the net spin free. The atoms were held in that search, so it can miss a state that is lower only once they have moved. For the states that count it found none more than 0.03 eV lower.", "With r²SCAN, VASP also relaxed the states that are stable or nearly so in a larger supercell, of 130 atoms whose images lie 12.6 Å apart, and corrected them likewise. That changed their energies by −0.08 eV at +1. DD-RSH-CAM wasn't run in that cell, and its energies at those charges are given the same changes. Any other charge takes the change of the nearest one that was repeated.", "As the Fermi level rises through the gap, the defect's charge goes from +1 to 0. (+1/0) lies 3.68 eV above the valence-band top and 0.63 eV below the conduction-band bottom. No negative state was found to be stable in the gap.", "Counting from the valence-band top, the study from r²SCAN's energies, in HSE06's gap of 3.3 eV, has (+1/0) shallow, under 0.01 eV from the conduction-band bottom by a hydrogen-like model.", "At a charge of +1, it has 4 O at 1.37 to 2.90 Å, where Ba had 12 O at 2.77 to 2.95 Å (of which 8 O are now 3.06 to 4.59 Å away), and lies 1.7 Å off the site, and 2 O atoms have moved 0.7 to 0.8 Å towards the defect's site. At a charge of 0, with one unpaired electron and 82% of the atoms' spin on one Ti, it has 4 O at 1.37 to 2.88 Å, where Ba had 12 O at 2.77 to 2.95 Å (of which 8 O are now 3.08 to 4.60 Å away), and lies 1.7 Å off the site, and 2 O atoms have moved 0.7 to 0.8 Å towards the defect's site.", "The defect's own relaxation in DD-RSH-CAM gained 0.12 eV at +1, 0.74 eV at 0 and 0.08 eV at −1.", "At a charge of 0 the defect can capture a hole from the valence-band top, which frees 3.68 eV. The atoms then move, by 1.7 amu^½ Å in mass-weighted distance, and give 1.18 eV to phonons, so the emission peaks at 2.51 eV. Of that relaxation, 0.28 eV is the correction for the cell's size, mostly for the ions' polarisation beyond it. The motion and its forces are only those within the cell. By the forces that set off that motion, the phonons' mean energy is 83 meV, and so the Huang–Rhys factor is 14. That makes the band 0.74 eV wide at half its height in the cold, and 0.77 eV at 300 K. The two states' parabolas cross 1.3 eV up, which is the classical barrier to capture without light. Any error in DD-RSH-CAM's gap passes into these energies. Stiff modes rule the phonons' mean energy, so the Huang–Rhys factor is a lower bound. This hybrid's light, as it's calculated here, wasn't checked against measurement."]}, "run_times": ["HSE06 single point, with a search for lower states, in our DFT code (60 atoms): 375 s on 8 vCPUs (Intel Xeon).", "HSE06 relaxation, with a search for lower states, in our DFT code, 4 runs (60 atoms): 280 to 1,080 s each on 8 vCPUs (AMD EPYC, Intel Xeon).", "HSE06 band edges of the host in our DFT code (5 atoms): 8 s on 16 vCPUs (AMD EPYC).", "HSE06 relaxation of the host's own cell in our DFT code (5 atoms): 14 s on 8 vCPUs (AMD EPYC).", "HSE06 band edges of the host in our DFT code (5 atoms): 40 s on 8 vCPUs (Intel Xeon).", "DD-RSH-CAM single point, with a search for lower states, in our DFT code, 2 runs (60 atoms): 184 to 703 s each on 8 vCPUs (Intel Xeon).", "DD-RSH-CAM relaxation, with a search for lower states, in our DFT code, 4 runs (60 atoms): 461 to 2,292 s each on 8 vCPUs (AMD EPYC, Intel Xeon).", "DD-RSH-CAM band edges of the host in our DFT code (5 atoms): 9 s on 16 vCPUs (AMD EPYC).", "DD-RSH-CAM relaxation of the host's own cell in our DFT code (5 atoms): 21 s on 8 vCPUs (AMD EPYC).", "DD-RSH-CAM band edges of the host in our DFT code (5 atoms): 21 s on 8 vCPUs (AMD EPYC).", "HSE06 single point of a reference in our DFT code, 2 runs (1 to 12 atoms): 19 to 20 s each on 8 vCPUs (AMD EPYC).", "r²SCAN single point, with a search for lower states, in our DFT code, 2 runs (60 atoms): 35 to 36 s each on 8 vCPUs (AMD EPYC).", "r²SCAN single point of a reference in our DFT code, 2 runs (1 to 12 atoms): 2 to 4 s each on 8 vCPUs (AMD EPYC)."]}